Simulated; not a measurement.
{"material": "amorphous Mo₅₄B₃₀Ti₁₀W₆", "nominal_atomic_percent": {"B": 30.0, "Mo": 54.0, "Ti": 10.0, "W": 6.0}, "how_its_cells_were_made": "The learned potential PET-MAD-S 1.6 cooled 6 melts of about 100 atoms (starting temperature 3900 to 4200 K) at 110 to 120 K/ps, with its pressure corrected to DFT's, to 45% of their starting temperature, and then to 300 K in a few ps. VASP, in r²SCAN at one k-point, without spin, then relaxed each glass's atoms and volume at 0 K. So fast a quench leaves more disorder than a real glass has, and the composition may really crystallise or unmix.", "cell": "Number 6 of 6. One cell's values scatter about the glass's.", "atoms_in_the_cell": {"B": 30, "Mo": 54, "Ti": 10, "W": 6}, "structure": {"method": "A learned potential's quench, relaxed in r²SCAN by VASP.", "cubic_cell_side_angstrom": 10.918, "positions_angstrom": {"B": [[3.51, 5.78, 9.76], [0.76, 1.0, 3.55], [6.01, 0.77, 6.6], [6.03, 6.65, 3.99], [9.1, 7.07, 5.07], [8.68, 9.82, 1.95], [5.8, 4.3, 6.61], [6.12, 0.68, 2.71], [5.08, 6.07, 8.97], [8.5, 4.68, 4.64], [5.06, 1.72, 3.65], [10.65, 7.62, 7.77], [0.42, 10.31, 10.32], [5.96, 7.28, 7.86], [10.79, 3.93, 2.32], [1.48, 4.77, 2.85], [4.28, 9.21, 1.2], [3.6, 7.59, 1.6], [7.26, 10.36, 3.15], [9.2, 1.55, 5.81], [1.88, 0.26, 2.26], [10.78, 0.95, 9.96], [2.54, 1.16, 6.27], [1.13, 4.92, 6.02], [1.3, 7.84, 6.97], [0.46, 2.37, 9.17], [0.32, 5.17, 10.17], [5.14, 5.9, 7.17], [3.28, 9.72, 8.11], [3.61, 2.84, 0.85]], "Mo": [[7.55, 8.66, 4.71], [1.62, 2.58, 2.03], [5.0, 7.39, 10.79], [10.59, 3.29, 6.68], [7.92, 3.41, 6.27], [4.21, 9.94, 9.98], [9.74, 9.72, 8.55], [8.9, 10.88, 10.66], [3.05, 5.2, 1.23], [7.05, 6.12, 5.9], [7.81, 5.1, 0.21], [5.17, 4.33, 10.55], [4.17, 4.16, 8.23], [7.1, 5.3, 8.52], [1.32, 8.73, 8.95], [1.75, 6.86, 10.64], [3.77, 3.52, 3.15], [10.39, 5.8, 1.19], [1.7, 3.06, 4.84], [7.26, 1.66, 4.42], [1.43, 7.13, 2.4], [5.37, 10.59, 4.72], [4.84, 1.71, 10.23], [2.14, 3.86, 10.1], [7.89, 7.79, 0.94], [10.41, 8.81, 5.89], [0.34, 0.64, 5.86], [1.36, 0.33, 8.25], [9.75, 5.73, 6.75], [6.37, 10.26, 0.83], [8.07, 10.72, 6.5], [7.58, 2.46, 10.56], [8.44, 3.88, 2.35], [9.36, 1.54, 8.3], [4.64, 2.46, 5.79], [5.76, 8.42, 2.67], [2.07, 9.41, 0.85], [9.75, 6.79, 9.57], [1.83, 7.01, 5.07], [4.07, 0.6, 1.75], [10.32, 8.58, 0.49], [2.94, 0.81, 4.18], [7.17, 8.64, 9.56], [8.22, 1.21, 1.91], [9.54, 4.18, 9.03], [2.01, 1.16, 10.79], [8.26, 7.87, 7.28], [10.6, 5.3, 4.11], [4.06, 0.94, 7.92], [2.53, 9.62, 6.13], [9.39, 10.76, 4.04], [6.81, 0.14, 8.94], [8.03, 6.34, 3.16], [3.83, 6.27, 3.54]], "Ti": [[4.77, 7.68, 5.55], [3.49, 7.36, 7.97], [9.95, 8.1, 3.18], [6.46, 2.56, 8.13], [1.0, 9.64, 3.73], [10.73, 0.27, 1.55], [6.13, 4.26, 4.19], [3.35, 9.02, 3.41], [5.51, 9.48, 7.31], [9.98, 2.5, 3.91]], "W": [[2.02, 2.92, 7.53], [5.77, 5.71, 1.87], [5.93, 2.71, 1.75], [3.49, 4.99, 5.86], [1.3, 5.75, 8.11], [10.3, 2.81, 0.3]]}}, "density": {"method": "The volume that VASP's r²SCAN gave after the learned potential's quench.", "known_error": "Against 31 measured amorphous metals it was 3% high on average, and its root-mean-square error in a change was 9%.", "g_per_cm3": 9.04}, "resistivity": {"method": "Calculated by the Kubo–Greenwood formula, in r²SCAN without spin, by our plane-wave PAW DFT code, at 500 eV on a shifted 3×3×3 mesh. The formula's delta function is broadened to a half-width of 0.1 eV at 1/e of its height. The conductivity is averaged over the axes. The structure is VASP's relaxed one, with no thermal motion, so the temperature enters only by the Fermi function. Spin–orbit coupling, localisation beyond the cell, and a real sample's impurities, voids and surfaces are left out.", "known_error": "It narrowly missed our bar on 93 measured amorphous metals with under 40% of Mn, Fe and Co. It was about 10% low on average, and the root-mean-square error of the logarithm was 26% (32% among films), against 53% for one constant. By a split made afterwards, the 71 that are based on transition metals give 21% against 28%, with 83% of clearly different pairs in the right order, where our bar is 85%. All ten that measure over 300 µΩ cm came out at 0.4 to 0.7 of that. Only one of the 93 held nitrogen, and none was a boride or phosphide of an early transition metal.", "cautions": ["Some of these results are doubtful; see the notes after them."], "at_300_k_microohm_cm": 154.0, "at_other_broadenings_microohm_cm": {"0.05 eV": 171.0, "0.2 eV": 150.0, "0.4 eV": 142.0}, "notes_on_the_results": {"cautions": ["In this cell, the program found no broadening at which the conductivity is level at 300 K.", "Among the checked alloys that were calculated at 100 to 200 µΩ cm, one constant did as well as this method (22%), so a small difference from another such alloy may not be real."]}}, "density_of_states": {"method": "Our sums over the same levels, in r²SCAN without spin, by our plane-wave PAW DFT code, each broadened by exp(−x²/s²) with s = 0.15 eV, and counting both spins.", "known_error": "It wasn't checked against measurements. A measured Sommerfeld coefficient is larger than the bare one, by the electrons' coupling to vibrations and spins.", "at_the_fermi_level_per_ev_and_atom": 0.54}, "run_times": ["r²SCAN ground state and Kubo–Greenwood sums in our DFT code (100 atoms): 164 s on 16 vCPUs (AMD EPYC)."]}